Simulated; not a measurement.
{"formula": "CsK2Sb", "space_group": "Fm-3m", "property": "point defect", "of": {"defect": "Sr on K's site"}, "method": {"name": "HSE06 supercell at one k-point, with the atoms held where r²SCAN+rVV10 left them after a search in PBEsol, and corrected for its size", "program": "VASP 6.6.1, with our DFT code for the band gap and the permittivities, and pydefect 0.10.1 for the correction"}, "notes": ["Charges from +1 to −1 were calculated, in a supercell of 48 atoms whose images lie 12.1 Å apart. There, at one mean-value k-point, away from Γ, VASP relaxed ten defect structures with PBEsol, and then, with r²SCAN+rVV10, the best at each charge that the defect held. A relaxation stops, often at its first step in the second functional, once it is predicted to gain under 4 meV more in the first or 8 meV in the second, and that gain is counted. One that runs out of steps may have up to 50 meV left. The size correction (after Kumagai and Oba) uses a static permittivity of 13.3.", "Only the nearest neighbours are listed, so longer bonds may be left out.", "A shallow level's depth isn't the hybrid's own, since the model takes its mass and permittivity from the study in r²SCAN.", "The remaining notes are on the crystal's structure and ground state.", "The gap in r²SCAN+rVV10 is typically 20 to 30% too narrow, by our tests.", "With spin–orbit coupling a gap in r²SCAN+rVV10 is usually too narrow, so it needn't be nearer the real one than the gap without."], "caution": "Some of these results are doubtful; see the notes after them.", "values": {"host_band_gap_eV": 1.77, "stable_charges": [1, 0], "further_charges_may_be_stable": true, "transition_levels": [{"charges": "+1/0", "above_valence_band_eV": 1.76, "below_conduction_band_eV": 0.01, "kind": "shallow donor"}]}, "structure": {"cell": {"a": 8.547}, "sites": [["Cs", "4a", 0, 0, 0], ["K", "8c", 0.25, 0.25, 0.25], ["Sb", "4b", 0.5, 0.5, 0.5]], "relaxed_in": "r²SCAN+rVV10", "starting_structure": "a calculated one from the Materials Project"}, "ground_state": {"method": "r²SCAN+rVV10", "program": "our DFT code", "energy_above_hull_meV_per_atom": 0, "magnetic_order": "none"}, "notes_on_the_results": {"notes": ["VASP then ran HSE06 on two of the defect's structures and on the perfect cell, with the atoms held. Those are the states that were stable in r²SCAN or might become so, and the hybrid hasn't tested any other charge. The valence-band top is the perfect cell's highest level, moved by r²SCAN's step from its k-point to the true top, and the gap of 1.8 eV is HSE06's by our DFT code. These values leave out spin–orbit coupling, which narrows the ground state's gap by 0.15 eV.", "As the Fermi level rises through the gap, the defect's charge goes from +1 to 0. (+1/0) is shallow: no deeper state of its electron was found, and a hydrogen-like model with a calculated band mass of 0.19 free-electron masses binds it by roughly 0.015 eV. No negative state was found to be stable in the gap.", "Counting from the valence-band top, the study from r²SCAN+rVV10's energies, in the same gap, has (+1/0) shallow, about 0.015 eV from the conduction-band bottom by a hydrogen-like model.", "At a charge of +1, it has 4 Sb at 3.46 to 3.55 Å, 4 Cs at 3.80 to 3.84 Å and 6 K at 4.26 to 4.31 Å, where K had 4 Cs at 3.70 Å, 4 Sb at 3.70 Å and 6 K at 4.27 Å.", "In HSE06 some of the charge is in a band at a charge of 0, so that state is left out.", "At a charge of −1 the extra electrons spread widely from each of the search's usual starting structures that settled in PBEsol, whose conduction band lies too low. So four distorted starting structures were relaxed again at a k-point where that band lies 0.41 eV higher. None gave a settled structure with those electrons localised in the gap. A DX centre isn't ruled out.", "These further numbers aren't settled. A state at a charge of 0 isn't counted, since some of the charge is in a band. If it is counted, then by HSE06's own states, at +1 and 0, (+1/0) lies 0.35 eV inside the conduction band. The energy of so spread an electron depends on the cell. At its one k-point, the perfect crystal's lowest empty level lies 0.60 eV above the conduction-band bottom, and the electron gains up to 0.07 eV by exchange with itself."], "on_the_method": {"known_error": "Twenty donors' levels were 0.13 eV from measured ones on average, but the eight deeper than 0.1 eV were 0.3 off and the worst 1.2."}}, "run_times": {"this_property": ["Our DFT code, r²SCAN single point, 2 runs (4 atoms): 3 s (4×4×4 k-mesh) and 3 s (6×6×6 k-mesh) on 4 vCPUs (AMD EPYC).", "Our DFT code, r²SCAN single point with band energies, 2 runs (4 atoms, 4×4×4 k-mesh): 3 s (bands at 11 k-points) and 4 s (bands at 32 k-points) on 4 vCPUs (AMD EPYC).", "Our DFT code, HSE06 single point with band energies (4 atoms, 4×4×4 k-mesh, bands at 1 k-point): 14 s on 16 vCPUs (AMD EPYC).", "Our DFT code, r²SCAN single point with band energies (4 atoms, 5×5×5 k-mesh, bands at 4 k-points): 5 s on 4 vCPUs (AMD EPYC).", "Our DFT code, r²SCAN DFPT Γ-point phonons, permittivity and Born charges with their ground state (4 atoms, 5×5×5 k-mesh, further k-points of its own for the field's response): 35 s on 4 vCPUs (AMD EPYC).", "pydefect, finite-size charge corrections, 10 runs: 2 s each on 4 vCPUs, summing to 20 s.", "Its runs, timed or not, include those on the perfect crystal, and the semilocal search for the defect's structures."]}}